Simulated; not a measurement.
{"formula": "Cu2TcBr6", "space_group": "R-3", "property": "effective masses", "method": {"name": "r²SCAN+rVV10 without spin–orbit coupling or phonons, as the bare bands' conductivity masses, averaged over each edge's carriers at 300 K", "program": "The DFT code and BoltzTraP2 26.3.1", "known_error": "We have no test on magnets, whose masses depend strongly on the functional."}, "notes": ["A carrier's mass is the harmonic mean over directions.", "The distance to the next band is the least at one k-point, among the states within 0.1 eV of the edge.", "The masses are averaged over magnetic domains.", "The moments are held in their order, which a real crystal may have lost at 300 K. Another order, even of nearly the same energy, can halve or double a heavy mass.", "The remaining notes are on the crystal's structure and ground state.", "Without a U, the gap in r²SCAN+rVV10 of a compound with moments on an open d shell can be several times too narrow.", "r²SCAN+rVV10 can choose the wrong magnetic order, or give one to a crystal that really has none."], "caution": "Some of these results are doubtful; see the notes after them.", "structure": {"cell": {"a": 6.541, "c": 18.282}, "sites": [["Cu", "6c", 0, 0, 0.2599], ["Tc", "3a", 0, 0, 0], ["Br", "18f", 0.0191, 0.322, 0.0812]], "relaxed_in": "r²SCAN+rVV10", "starting_structure": "a calculated one, made by putting other elements into a structure from the Materials Project or the Crystallography Open Database and relaxing it with the learned potential PET-OMat"}, "values": {"electron_mass_mₑ": 2.8, "electron_masses_by_direction_mₑ": {"in the ab plane": 2.3, "along c": 4.9}, "electron_density_of_states_mass_mₑ": 3.1, "effective_density_of_conduction_states_at_300_K_per_cm3": 1.4e+20, "distance_to_the_next_conduction_band_of_its_spin_eV": 0.06, "hole_mass_mₑ": 2.8, "hole_masses_by_direction_mₑ": {"in the ab plane": 2.0, "along c": 25}, "hole_density_of_states_mass_mₑ": 6.4, "effective_density_of_valence_states_at_300_K_per_cm3": 4.1e+20, "distance_to_the_next_valence_band_of_its_spin_eV": 0.0}, "ground_state": {"method": "r²SCAN+rVV10", "program": "dft", "energy_above_hull_meV_per_atom": 0, "magnetic_order": "antiferromagnetic"}, "notes_on_the_results": {"notes": ["The gap of these bands, 0.71 eV, is well under HSE06's, 1.63, so their edges may be other states than the real ones, or have other shapes.", "The magnetic cell is twice as large as the crystal's primitive cell. That folds the bands, so the next band can be the same one, brought from another wavevector.", "The remaining notes are on the crystal's structure and ground state.", "A non-collinear magnetic order, of which none was calculated, is likely to be lower.", "In its magnetic order, a distortion strains the crystal by up to 0.2% and shifts atoms by up to 0.01 Å, which is averaged out in the structure that is given."]}, "run_times": {"this_property": ["r²SCAN+rVV10 single point with band energies, 6 runs (18 atoms, 100 k-points, spin-polarised): from 38 s (bands at 1 k-point) to 1.7 min (bands at 297 k-points) on 16 vCPUs, summing to 6.0 min.", "BoltzTraP2, band interpolation and Boltzmann transport (18 atoms, 22 bands, 598 irreducible k-points): 23 s on 4 vCPUs (Intel Xeon).", "Together these used 97 vCPU-minutes."]}}